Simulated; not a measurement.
{"formula": "GaAlAs2", "space_group": "P-4m2", "property": "a dopant's or impurity's charge states, levels and formation energy", "of": {"defect": "W on Ga's site"}, "series": ["Guests on Ga's site in GaAlAs2 (P-4m2)", "W on Ga's site in different crystals"], "results": {"r²SCAN": {"method": {"name": "r²SCAN supercell at one k-point, searched from several starting structures in PBEsol, corrected for its size, and set against HSE06's band edges, with the energies of the states that are stable or nearly so from a larger supercell of 96 atoms at four k-points", "program": "VASP 6.6.1 for the supercells and the alignment of the band edges, and our DFT code for the host's permittivities, gap in HSE06 and competing phases, with our own scripts for the search, the relaxations and the size correction", "known_error": "As it's run here, against 33 measured levels of 4d and 5d metals on a site (21 in Si or Ge), this method was 0.18 eV off on average, or 14% of the gap (35% at worst), and mostly too high, where guessing mid-gap is 26% off. Any that it didn't find in the gap (5) count as at its edge. That passed our mark. The tests of the method as it's run here weren't blind: the calculation, and our rules for which values count, were refined after results on those cases had been seen, though nothing was fitted to them. Formation energies were checked only for 8 interstitial 3d metals in Si, and were 0.43 eV (16%) from measured ones on average, and mostly too low.", "formation_energies": "They are VASP's, all lowered by 0.06 eV, which is our DFT code's difference from it on single points at a charge of +1, each with its own elements. That is because VASP's PAW files here are lighter."}, "values": {"host_band_gap_in_HSE06_eV": 1.85, "stable_charges": [1, 0, -1], "transition_levels": [{"charges": "+1/0", "above_valence_band_eV": 1.14, "below_conduction_band_eV": 0.71}, {"charges": "0/-1", "above_valence_band_eV": 1.73, "below_conduction_band_eV": 0.12}], "formation_energy_with_fermi_level_at_valence_band_top_eV": {"+3": 2.52, "+2": 2.03, "+1": 1.84, "0": 2.98, "-1": 4.71, "-2": 7.07}, "formation_energy_with_fermi_level_in_mid_gap_eV": 2.77, "growth_for_these_energies": {"favours_the_defect": "most", "chemical_potentials_from_elements_at_0_K_eV": {"W": 0.0, "Ga": -0.75}, "in_equilibrium_with": ["elemental W", "solid W₂As₃ from the Materials Project", "solid GaAs from the Materials Project"]}, "unpaired_electrons": {"+1": 2, "0": null, "-1": null}, "capture_of_a_carrier": {"check_of_the_relaxation_energy": {"method": "r²SCAN in VASP, on its own structures, corrected for each cell's size", "in_the_first_supercell_at_one_k_point_eV": 0.08, "in_96_atoms_with_four_k_points_eV": 0.08}, "charge_before": 0, "captures": "hole", "zero_phonon_line_eV": 1.14, "relaxation_energy_eV": 0.08, "mean_phonon_energy_meV": null, "huang_rhys_factor": null, "classical_barrier_to_nonradiative_capture_eV": null, "emission_peak_if_radiative_eV": 1.06, "emission_width_at_300_K_eV": 0.15}}, "bader_charges": {"method": "Bader's partition of r²SCAN's density in our DFT code, on VASP's structures and spins, in units of e. They are usually much smaller than formal charges.", "by_the_cell's_charge": {"+1": {"guest": 1.0, "atom_that_it_replaces": 0.79, "nearest_neighbours": [{"element": "As", "count": 4, "mean_charge": -1.37, "in_the_perfect_crystal": -1.45}]}, "0": {"guest": 0.88, "atom_that_it_replaces": 0.79, "nearest_neighbours": [{"element": "As", "count": 4, "mean_charge": -1.41, "in_the_perfect_crystal": -1.45}]}, "−1": {"guest": 0.75, "atom_that_it_replaces": 0.79, "nearest_neighbours": [{"element": "As", "count": 4, "mean_charge": -1.46, "in_the_perfect_crystal": -1.45}]}}}, "second_code": {"method": "Our DFT code repeated the stable states in r²SCAN as single points on VASP's structures and spins, with its own PAW files and its own energies of the elements. It then searched each for a lower electronic state, with the spin free and the atoms held. The structures, the band edges, any change in a larger supercell and any hydrogen-like estimate are taken from the first calculation, so those aren't checked.", "levels_above_valence_band": {"(+1/0)": {"VASP_eV": 1.14, "dft_eV": 1.16, "difference_as_percent_of_the_gap": 1.2}, "(0/−1)": {"VASP_eV": 1.73, "dft_eV": 1.75, "difference_as_percent_of_the_gap": 1.1}}, "formation_energy_from_the_elements_in_mid_gap": {"VASP_eV": 3.58, "dft_eV": 3.51, "difference_as_percent": -1.8}, "search_by_charge": {"+1": "It found no state more than 0.05 eV lower.", "0": "It found no state more than 0.05 eV lower.", "−1": "It found no state more than 0.05 eV lower."}}, "g0w0": {"method": "Our DFT code ran G₀W₀ from r²SCAN, without spin–orbit coupling, on the host's own cell, with a k-mesh of 4×4×3, and on the defect's closed shells, with the supercell's 48 sites and one k-point. A closed shell's quasiparticle gives the level with the atoms held, and our own code corrects that for the cell's size, taking its charge as a point. VASP's energy of the relaxation that follows is added where an electron leaves, and subtracted where one arrives. A level that takes several electrons at once is the mean of its steps. These levels weren't converged in the cell's size or checked against measurements, and a d or f level can depend strongly on the functional from which G₀W₀ starts.", "host's_gap_eV": 2.04, "levels": {"(0/−1)": {"r²SCAN's_level_as_percent_of_HSE06's_gap": 93, "G₀W₀'s_level_above_its_valence_band_eV": 1.85, "as_percent_of_its_gap": 91, "steps": [{"from_charge": -1, "to_charge": 0, "G₀W₀'s_level_with_the_atoms_held_eV": 1.8, "r²SCAN's_relaxation_energy_eV": 0.06, "change_in_a_larger_supercell_eV": -0.02}]}}}}, "HSE06": {"method": {"name": "HSE06 supercell at one k-point, with the atoms relaxed from where r²SCAN left them after a search in PBEsol, and corrected for its size, with r²SCAN's changes of energy in a larger supercell of 96 atoms at four k-points", "program": "Our DFT code, after the semilocal runs in VASP 6.6.1, with our own scripts for the search, the relaxations and the size correction", "known_error": "As it's run here, against 33 measured levels of 4d and 5d metals on a site (21 in Si or Ge), this method was 0.12 eV off on average, or 10% of the gap (32% at worst), and mostly too high, where guessing mid-gap is 26% off. Any that it didn't find in the gap (6) count as at its edge. That passed our mark. The tests of the method as it's run here weren't blind: the calculation, and our rules for which values count, were refined after results on those cases had been seen, though nothing was fitted to them."}, "values": {"host_band_gap_eV": 1.85, "stable_charges": [1, 0, -1], "transition_levels": [{"charges": "+1/0", "above_valence_band_eV": 1.13, "below_conduction_band_eV": 0.72}, {"charges": "0/-1", "above_valence_band_eV": 1.75, "below_conduction_band_eV": 0.1}], "capture_of_a_carrier": {"check_of_the_relaxation_energy": {"method": "r²SCAN in VASP, on its own structures, corrected for each cell's size", "in_the_first_supercell_at_one_k_point_eV": 0.08, "in_96_atoms_with_four_k_points_eV": 0.08}, "charge_before": 0, "captures": "hole", "zero_phonon_line_eV": 1.13, "relaxation_energy_eV": 0.12, "mean_phonon_energy_meV": null, "huang_rhys_factor": null, "classical_barrier_to_nonradiative_capture_eV": null, "emission_peak_if_radiative_eV": 1.01, "emission_width_at_300_K_eV": 0.18}}}, "DD-RSH-CAM": {"method": {"name": "DD-RSH-CAM supercell at one k-point, with the atoms relaxed from where r²SCAN left them after a search in PBEsol, and corrected for its size, with r²SCAN's changes of energy in a larger supercell of 96 atoms at four k-points", "program": "Our DFT code, after the semilocal runs in VASP 6.6.1, with our own scripts for the search, the relaxations and the size correction", "known_error": "As it's run here, against 31 measured levels of 4d and 5d metals on a site (21 in Si or Ge), this method was 0.17 eV off on average, or 13% of the gap (32% at worst), and mostly too high, where guessing mid-gap is 25% off. Any that it didn't find in the gap (6) count as at its edge. That passed our mark. It gave no value for 2 more. The tests of the method as it's run here weren't blind: the calculation, and our rules for which values count, were refined after results on those cases had been seen, though nothing was fitted to them."}, "values": {"host_band_gap_eV": 2.01, "stable_charges": [1, 0, -1], "transition_levels": [{"charges": "+1/0", "above_valence_band_eV": 1.21, "below_conduction_band_eV": 0.8}, {"charges": "0/-1", "above_valence_band_eV": 1.78, "below_conduction_band_eV": 0.24}]}}}, "formation_energy_from_the_elements_in_mid_gap": {"about": "The guest comes from its element at 0 K, and any atom that it replaces returns to its own, so no compound limits their chemical potentials. The Fermi level is in the middle of HSE06's gap, and each method has its own lowest charge there. The elements have r²SCAN's structures and magnetic orders in each method, but for weak moments and moves worth under 0.05 eV, and any change that r²SCAN found in a larger supercell is added in each. Unless it's noted otherwise, the r²SCAN and rev-vdW-DF2 values are VASP's, shifted by our DFT code's difference from it on single points in r²SCAN. The HSE06 value comes from the same code and supercells as its levels, with no dispersion forces. The rev-vdW-DF2 value comes from single points in VASP on r²SCAN's structures and spins, at each charge within 0.5 eV of the lowest in r²SCAN. HSE06's and rev-vdW-DF2's formation energies haven't been checked against measurements. HSE06's value rests on elemental W, and a hybrid is poorly suited to a metal with partly filled d bands.", "r²SCAN": {"program": "VASP, shifted towards our DFT code", "charge": 1, "energy_eV": 3.51}, "HSE06": {"program": "our DFT code", "charge": 1, "energy_eV": 3.7, "by_charge_with_fermi_level_at_valence_band_top_eV": {"+1": 2.78, "0": 3.91, "−1": 5.66}}, "rev-vdW-DF2": {"program": "VASP, shifted towards our DFT code", "charge": 1, "energy_eV": 3.68}, "agreement": {"on_the_sign": "they agree", "spread_eV": 0.19, "spread_as_percent_of_the_mean_size": 5}}, "explaining_quantities": {"about": "These are for the first supercell, and the charges that came out stable, except those whose energy is only an estimate. Each functional relaxes from the last one's structure, and stops once it's predicted to gain under 8 meV more (16 in r²SCAN, after its first step), so distances may be a few hundredths of an Å off its own minimum, or still the last one's. One k-point can split bonds that should be equal, by as much as 6% for a soft centre in a narrow gap, and so a splitting of that size doesn't show a real distortion. A guest's move off its site may be false too. Orbitals are Kohn–Sham ones at the supercell's one k-point, which misses the band edges, and count from that functional's own valence-band top with no correction for the cell's charge, so they aren't transition levels. The nearest atoms needn't all be bonded.", "host_band_edges_on_r²SCAN's_structure_with_the_mean_potentials_aligned": {"r²SCAN": {"valence_band_top_eV": 0.0, "conduction_band_bottom_eV": 1.45}, "HSE06": {"valence_band_top_eV": -0.2, "conduction_band_bottom_eV": 1.65}}, "host_static_permittivity_in_r²SCAN_principal_values": [11.8, 11.8, 11.8], "r²SCAN": {"moments_and_shares": "within VASP's atomic spheres", "nearest_atoms_of_the_replaced_atom_Å": {"As": [2.46, 2.46, 2.46, 2.46]}, "by_charge": {"+1": {"nearest_atoms_Å": {"As": [2.47, 2.47, 2.47, 2.47]}, "guest_off_its_site_Å": 0.03, "largest_move_of_a_host_atom_Å": 0.07, "the_cell's_moment_μB": 2, "moment_on_the_guest_μB": 1.62, "highest_filled_orbital": {"eV": -0.11, "percent_on_the_guest": 58}, "lowest_empty_orbital": {"eV": 1.19, "percent_on_the_guest": 70}}, "0": {"is_settled": false, "nearest_atoms_Å": {"As": [2.45, 2.45, 2.46, 2.46]}, "guest_off_its_site_Å": 0.01, "largest_move_of_a_host_atom_Å": 0.03, "the_cell's_moment_μB": 1, "moment_on_the_guest_μB": 0.85, "highest_filled_orbital": {"eV": 0.96, "percent_on_the_guest": 70}, "lowest_empty_orbital": {"eV": 1.55, "percent_on_the_guest": 76}}, "-1": {"is_settled": false, "nearest_atoms_Å": {"As": [2.44, 2.44, 2.45, 2.46]}, "guest_off_its_site_Å": 0.01, "largest_move_of_a_host_atom_Å": 0.04, "the_cell's_moment_μB": 0, "highest_filled_orbital": {"eV": 1.31, "percent_on_the_guest": 78}, "lowest_empty_orbital": {"eV": 1.88, "percent_on_the_guest": 44}}}}, "HSE06": {"moments_and_shares": "Hirshfeld's and Voronoi's, in our DFT code", "nearest_atoms_of_the_replaced_atom_Å": {"As": [2.46, 2.46, 2.46, 2.46]}, "by_charge": {"+1": {"nearest_atoms_Å": {"As": [2.46, 2.46, 2.46, 2.46]}, "guest_off_its_site_Å": 0.02, "largest_move_of_a_host_atom_Å": 0.06, "the_cell's_moment_μB": 2, "moment_on_the_guest_μB": 1.57, "highest_filled_orbital": {"eV": -0.25, "percent_on_the_guest": 28}, "lowest_empty_orbital": {"eV": 1.62, "percent_on_the_guest": 33}}, "0": {"nearest_atoms_Å": {"As": [2.44, 2.45, 2.45, 2.45]}, "guest_off_its_site_Å": 0.03, "largest_move_of_a_host_atom_Å": 0.03, "the_cell's_moment_μB": 1, "moment_on_the_guest_μB": 0.8, "highest_filled_orbital": {"eV": 0.81, "percent_on_the_guest": 51}, "lowest_empty_orbital": {"eV": 1.96, "percent_on_the_guest": 29}}, "-1": {"nearest_atoms_Å": {"As": [2.43, 2.44, 2.44, 2.44]}, "guest_off_its_site_Å": 0.05, "largest_move_of_a_host_atom_Å": 0.06, "the_cell's_moment_μB": 0, "highest_filled_orbital": {"eV": 1.18, "percent_on_the_guest": 54}, "lowest_empty_orbital": {"eV": 2.27, "percent_on_the_guest": 22}}}}, "DD-RSH-CAM": {"moments_and_shares": "Hirshfeld's and Voronoi's, in our DFT code", "nearest_atoms_of_the_replaced_atom_Å": {"As": [2.46, 2.46, 2.47, 2.47]}, "by_charge": {"+1": {"nearest_atoms_Å": {"As": [2.46, 2.46, 2.46, 2.46]}, "guest_off_its_site_Å": 0.02, "largest_move_of_a_host_atom_Å": 0.06, "the_cell's_moment_μB": 2, "moment_on_the_guest_μB": 1.61, "highest_filled_orbital": {"eV": -0.31, "percent_on_the_guest": 14}, "lowest_empty_orbital": {"eV": 1.7, "percent_on_the_guest": 32}}, "0": {"nearest_atoms_Å": {"As": [2.44, 2.44, 2.44, 2.45]}, "guest_off_its_site_Å": 0.03, "largest_move_of_a_host_atom_Å": 0.04, "the_cell's_moment_μB": 1, "moment_on_the_guest_μB": 0.83, "highest_filled_orbital": {"eV": 0.79, "percent_on_the_guest": 50}, "lowest_empty_orbital": {"eV": 2.05, "percent_on_the_guest": 28}}, "-1": {"nearest_atoms_Å": {"As": [2.43, 2.43, 2.44, 2.44]}, "guest_off_its_site_Å": 0.02, "largest_move_of_a_host_atom_Å": 0.05, "the_cell's_moment_μB": 0, "highest_filled_orbital": {"eV": 1.11, "percent_on_the_guest": 53}, "lowest_empty_orbital": {"eV": 2.36, "percent_on_the_guest": 20}}}}}, "structure": {"host": {"relaxed_in": "r²SCAN", "relaxed_by": "our DFT code", "cell": {"a": 4.014, "c": 5.669}, "sites": [["Ga", "1a", 0, 0, 0], ["Al", "1c", 0.5, 0.5, 0.5], ["As", "2g", 0, 0.5, 0.2507]], "starting_structure": "an ordered model of a disordered alloy, made by putting other elements into a structure from the Materials Project or the Crystallography Open Database and relaxing it with the learned potential PET-OMat"}, "defect_in_r²SCAN": {"supercell_vectors_Å": [[-4.014, -8.028, -5.669], [4.014, -8.028, 5.669], [-8.028, 4.014, 5.669]], "the_16_nearest_atoms_from_the_guest_by_charge_Å": {"+1": [["As", -2.01, 0.0, -1.44], ["As", 2.0, 0.0, -1.45], ["As", 0.0, 2.04, 1.4], ["As", 0.0, -2.04, 1.39], ["Al", 2.04, 2.0, 2.82], ["Al", 2.04, -2.0, 2.82], ["Al", -2.04, -2.01, 2.83], ["Al", -2.04, 2.0, 2.83], ["Ga", 4.04, -0.01, 0.0], ["Al", -1.99, -2.03, -2.88], ["Al", 1.99, -2.04, -2.88], ["Ga", -4.05, 0.0, 0.01], ["Al", -1.99, 2.04, -2.88], ["Al", 2.01, 2.03, -2.88], ["Ga", 0.01, 4.06, -0.07], ["Ga", 0.0, -4.07, -0.07]], "0, not settled": [["As", 0.0, 2.0, 1.42], ["As", 0.0, -2.0, 1.42], ["As", 2.01, 0.0, -1.43], ["As", -2.01, 0.0, -1.42], ["Al", -2.02, -2.0, 2.85], ["Al", 2.03, 2.01, 2.84], ["Al", 2.03, -2.0, 2.85], ["Ga", 0.01, 4.03, 0.0], ["Al", -2.01, 2.01, 2.85], ["Ga", 0.01, -4.03, -0.01], ["Al", -2.0, -2.02, -2.85], ["Al", 2.01, -2.02, -2.85], ["Al", -2.01, 2.03, -2.85], ["Ga", -4.04, 0.0, 0.01], ["Ga", 4.04, 0.0, 0.0], ["Al", 2.01, 2.03, -2.85]], "-1, not settled": [["As", 0.01, 1.98, 1.42], ["As", 0.01, -1.98, 1.43], ["As", -1.99, -0.02, -1.43], ["As", 1.99, -0.01, -1.44], ["Ga", 0.01, 4.0, 0.01], ["Ga", -4.0, -0.01, -0.01], ["Ga", 0.0, -4.01, 0.02], ["Al", -2.0, 2.01, 2.84], ["Ga", 4.02, 0.0, -0.02], ["Al", -2.01, 2.0, -2.85], ["Al", 2.02, 2.02, 2.83], ["Al", -2.0, -2.02, 2.85], ["Al", 2.02, -2.02, 2.84], ["Al", 2.03, 2.0, -2.85], ["Al", -2.01, -2.03, -2.85], ["Al", 2.03, -2.02, -2.85]]}}}, "notes": {"on all the methods": ["Charges from +3 to −3 were calculated, in a supercell of 48 atoms whose images lie 10.6 Å apart. There, at one mean-value k-point, away from Γ, VASP relaxed 44 defect structures with PBEsol, and then, with r²SCAN, the best at each charge that the defect held. A relaxation stops, often at its first step in the second functional, once it is predicted to gain under 4 meV more in the first or 8 meV in the second (16 after its first step), and that gain is counted. One that runs out of steps may have up to 50 meV left. The size correction (after Kumagai and Oba) uses a static permittivity of 11.8. Of the structures in PBEsol, 16 began from random distortions, at charges of +2, +1, 0 and −1. Where PBEsol left other forms near the best there, the lowest few were relaxed in r²SCAN too. That stage found no clearly lower state that is counted.", "Only the nearest neighbours are listed, so longer bonds may be left out.", "Every value leaves out spin–orbit coupling, which in r²SCAN narrows the host's gap by 0.10 eV (7%). It is strong in the 5d shell of W, so any level or spin that involves that shell is less sure.", "The host was relaxed with its symmetry kept. On a coarser k-mesh that both codes took, VASP's gap with the supercell's PAW files differs from our DFT code's in HSE06 by −0.003 eV (−0.2%), and in DD-RSH-CAM by −0.003 eV (−0.2%).", "DD-RSH-CAM's share of exact exchange comes from the electronic permittivity in r²SCAN, and wasn't made self-consistent. Fitted to the screening in the random-phase approximation on r²SCAN's bands, its inverse range is 1.20 Å⁻¹.", "The search can still miss a lower structure. In 91 settled defects of a random sample, twelve further random starting structures at each charge that they held lowered the least energy at some Fermi level by over 0.1 eV in 11, in r²SCAN's first supercell. The median of those falls was 0.4 eV (17% of the gap), and the largest 1.9 eV. Counting unstable charges too, 27 of 424 states fell by over 0.1 eV. This record's values include no such further random structures.", "To scale any error here, 0.1 eV is 5.4% of this crystal's gap in HSE06. The tests and other runs of ours that the methods' notes cite mostly used earlier builds of the programs."], "on r²SCAN": ["Aligned by the mean electrostatic potential, HSE06's valence-band top lies 0.20 eV below r²SCAN's, and its conduction-band bottom 0.19 eV above r²SCAN's, whose gap is 1.45 eV with the supercell's settings. Unless it is said below, a deep level stays put while those edges move, so its depth changes by that edge's shift.", "With r²SCAN, VASP also relaxed the states that are stable or nearly so in a larger supercell, of 96 atoms whose images lie 13.9 Å apart, and corrected them likewise. That changed their energies by +0.11 eV at +2, +0.11 eV at +1, +0.13 eV at 0 and +0.12 eV at −1. In that cell they and the perfect crystal were last relaxed with four k-points in place of one, which by itself changed their energies by up to 0.09 eV. The results include those changes, while the structures and the relaxation that follows a capture are the first cell's. Any other charge takes the change of the nearest one that was repeated. Counting from the valence-band top, the first cell alone gave (+1/0) at 1.12 eV; (0/−1) at 1.74 eV. A still larger cell might move the formation energy by up to as much again, either way.", "At a charge of +1, with two unpaired electrons and 85% of the atoms' spin on one W, it has 4 As at 2.47 Å, where Ga had 4 As at 2.46 Å. At a charge of 0, with one unpaired electron and 85% of the atoms' spin on one W, it has 4 As at 2.46 Å, where Ga had 4 As at 2.46 Å. At a charge of −1, it has 4 As at 2.45 Å, where Ga had 4 As at 2.46 Å.", "These energies put the crystal 4 meV per atom above its competing phases of other formulas, which is within the functional's error, so it is taken as level with them, which narrows the chemical potentials' range or fixes them.", "At a charge of 0 the defect can capture a hole from the valence-band top, which frees 1.14 eV. The atoms then move, by 1.1 amu^½ Å in mass-weighted distance, and give 0.08 eV to phonons, so the emission peaks at 1.06 eV. Of that relaxation, 0.04 eV is the correction for the cell's size, mostly for the ions' polarisation beyond it. The motion and its forces are only those within the cell. They relax too little within the cell for the phonons' energy to be told from noise, but by a classical estimate the band is 0.15 eV wide at half its height at 300 K. As it came, that energy is 31 meV, for a Huang–Rhys factor of 2.4, which is only for information. The two states' parabolas cross 3.7 eV up, which is the classical barrier to capture without light. Any error in HSE06's gap passes into these energies. This isn't the light of a transition within W's own d or f shells, which wasn't calculated. With so little relaxation the barrier can't be told from noise either. In our tests of an earlier version of this method in GaN, emission peaks were 0.15 to 0.9 eV too low, or 4 to 26% of its gap.", "Where W has a partly filled d or f shell, its levels are less sure, since r²SCAN misplaces such a shell. The spin isn't settled, since in the first supercell, with three unpaired electrons the charge of 0 lies only about 0.14 eV higher than with one; and with two unpaired electrons the charge of −1 lies only about 0.10 eV higher than with none.", "With the Fermi level at the valence-band top, the formation energy is 9.85 eV at a charge of −3. By these runs that charge is never stable, and in a larger cell the defect may not keep it.", "At a charge of −2, where it isn't stable, the last carriers may be the band's own, which only so small a cell holds near the defect. The level (0/−1) lies inside r²SCAN's own conduction band, and would leave the gap if it moved with that edge to HSE06's.", "The chemical potentials rest on energies at 0 K in r²SCAN, by our DFT code, of the elements, the host and any competing phases, each relaxed within its symmetry and searched for lower magnetic states in small cells. Those phases were picked from lists of known and predicted crystals by earlier calculations and learned potentials' estimates, so one may have been missed. Unmeasured cells that seem to be only the host with a little of the guest weren't counted."], "on HSE06": ["Our DFT code then relaxed the perfect cell and nine of the defect's structures in HSE06, on the same lattice. The perfect cell's atoms hardly moved. The valence-band top and the gap of 1.85 eV are HSE06's by our DFT code for the crystal's own cell, whose atoms were relaxed likewise, but on a k-mesh and with its symmetry kept. That hardly changed the gap.", "At each structure's end our DFT code searched for a lower electronic state, with the net spin free. The atoms were held in that search, so it can miss a state that is lower only once they have moved. For the states that count it found none more than 0.03 eV lower.", "With r²SCAN, VASP also relaxed the states that are stable or nearly so in a larger supercell, of 96 atoms whose images lie 13.9 Å apart, and corrected them likewise. That changed their energies by +0.11 eV at +2, +0.11 eV at +1, +0.13 eV at 0 and +0.12 eV at −1. In that cell they and the perfect crystal were last relaxed with four k-points in place of one, which by itself changed their energies by up to 0.09 eV. HSE06 wasn't run in that cell, and its energies at those charges are given the same changes. Any other charge takes the change of the nearest one that was repeated.", "As the Fermi level rises through the gap, the defect's charge goes from +1 to 0, then −1. (+1/0) lies 1.13 eV above the valence-band top and 0.72 eV below the conduction-band bottom. (0/−1) lies 1.75 eV above the valence-band top and 0.10 eV below the conduction-band bottom.", "Counting from the valence-band top, the study from r²SCAN's energies, in the same gap, has (+1/0) at 1.14 eV; (0/−1) at 1.73 eV.", "At a charge of +1, with two unpaired electrons and 79% of the atoms' spin on one W, it has 4 As at 2.46 Å, where Ga had 4 As at 2.46 Å. At a charge of 0, with one unpaired electron and 77% of the atoms' spin on one W, it has 4 As at 2.45 Å, where Ga had 4 As at 2.46 Å. At a charge of −1, it has 4 As at 2.44 Å, where Ga had 4 As at 2.46 Å.", "The defect's own relaxation in HSE06 gained 0.01 eV at +3, 0.00 eV at +2, 0.00 eV at +1, 0.01 eV at 0, 0.01 eV at −1, 0.01 eV at −2 and 0.01 eV at −3.", "At a charge of 0 the defect can capture a hole from the valence-band top, which frees 1.13 eV. The atoms then move, by 1.4 amu^½ Å in mass-weighted distance, and give 0.12 eV to phonons, so the emission peaks at 1.01 eV. Of that relaxation, 0.04 eV is the correction for the cell's size, mostly for the ions' polarisation beyond it. The motion and its forces are only those within the cell. They relax too little within the cell for the phonons' energy to be told from noise, but by a classical estimate the band is 0.18 eV wide at half its height at 300 K. As it came, that energy is 30 meV, for a Huang–Rhys factor of 3.9, which is only for information. The two states' parabolas cross 2.2 eV up, which is the classical barrier to capture without light. Any error in HSE06's gap passes into these energies. This isn't the light of a transition within W's own d or f shells, which wasn't calculated. With so little relaxation the barrier can't be told from noise either. This hybrid's light, as it's calculated here, wasn't checked against measurement.", "Where W has a partly filled d or f shell, its levels are less sure, since its starting structures and spins come from semilocal functionals, and a hybrid too can misplace such a shell.", "The level (0/−1) lies so near the conduction-band bottom that the charge −1 may not be stable."], "on DD-RSH-CAM": ["Our DFT code then relaxed the perfect cell and nine of the defect's structures in DD-RSH-CAM, on the same lattice. The perfect cell's atoms moved by up to 0.01 Å, which gained 0.01 eV, and the defect's structures were given the same moves beforehand. The valence-band top and the gap of 2.01 eV are DD-RSH-CAM's by our DFT code for the crystal's own cell, whose atoms were relaxed likewise, but on a k-mesh and with its symmetry kept. That narrowed the gap by 0.01 eV. DD-RSH-CAM's share of exact exchange falls from 100% at short range to 10% at long range, which is the inverse of the crystal's electronic permittivity, and is half way between at 0.4 Å.", "At each structure's end our DFT code searched for a lower electronic state, with the net spin free. The atoms were held in that search, so it can miss a state that is lower only once they have moved. For the states that count it found none more than 0.03 eV lower.", "With r²SCAN, VASP also relaxed the states that are stable or nearly so in a larger supercell, of 96 atoms whose images lie 13.9 Å apart, and corrected them likewise. That changed their energies by +0.11 eV at +2, +0.11 eV at +1, +0.13 eV at 0 and +0.12 eV at −1. In that cell they and the perfect crystal were last relaxed with four k-points in place of one, which by itself changed their energies by up to 0.09 eV. DD-RSH-CAM wasn't run in that cell, and its energies at those charges are given the same changes. Any other charge takes the change of the nearest one that was repeated.", "Counting from the valence-band top, the study from r²SCAN's energies, in HSE06's gap of 1.8 eV, has (+1/0) at 1.14 eV; (0/−1) at 1.73 eV. That puts (+1/0) 0.71 eV and (0/−1) 0.12 eV below HSE06's conduction-band bottom.", "At a charge of +1, with two unpaired electrons and 81% of the atoms' spin on one W, it has 4 As at 2.46 Å, where Ga had 4 As at 2.46 Å. At a charge of 0, with one unpaired electron and 79% of the atoms' spin on one W, it has 4 As at 2.44 Å, where Ga had 4 As at 2.46 Å. At a charge of −1, it has 4 As at 2.44 Å, where Ga had 4 As at 2.46 Å.", "The defect's own relaxation in DD-RSH-CAM gained 0.01 eV at +3, 0.01 eV at +2, 0.01 eV at +1, 0.01 eV at 0, 0.01 eV at −1, 0.01 eV at −2 and 0.01 eV at −3.", "Of that relaxation, 0.04 eV is the correction for the cell's size, mostly for the ions' polarisation beyond it. The motion and its forces are only those within the cell. By the forces that set off that motion, the phonons' mean energy is 29 meV, and so the Huang–Rhys factor is 4.3. That makes the band 0.14 eV wide at half its height in the cold, and 0.20 eV at 300 K. The two states' parabolas cross 2.3 eV up, which is the classical barrier to capture without light. Any error in DD-RSH-CAM's gap passes into these energies. Stiff modes rule the phonons' mean energy, so the Huang–Rhys factor is a lower bound. This isn't the light of a transition within W's own d or f shells, which wasn't calculated. This hybrid's light, as it's calculated here, wasn't checked against measurement.", "Where W has a partly filled d or f shell, its levels are less sure, since its starting structures and spins come from semilocal functionals, and a hybrid too can misplace such a shell."]}, "run_times": ["HSE06 single point, with a search for lower states, in our DFT code (48 atoms): 12 s on one H200.", "HSE06 relaxation, with a search for lower states, in our DFT code (48 atoms): 17 s on one H200.", "HSE06 band edges of the host in our DFT code, 2 runs (4 atoms): 5 to 9 s each on 16 vCPUs (AMD EPYC).", "HSE06 relaxation of the host's own cell in our DFT code (4 atoms): 9 s on 8 vCPUs (AMD EPYC).", "HSE06 relaxation, with a search for lower states, in our DFT code, 9 runs (48 atoms): 285 to 1,023 s each on 8 vCPUs (AMD EPYC, Intel Xeon).", "DD-RSH-CAM single point, with a search for lower states, in our DFT code (48 atoms): 21 s on one H200.", "DD-RSH-CAM relaxation, with a search for lower states, in our DFT code (48 atoms): 13 s on one H100.", "DD-RSH-CAM band edges of the host in our DFT code, 2 runs (4 atoms): 5 to 10 s each on 16 vCPUs (AMD EPYC).", "DD-RSH-CAM relaxation of the host's own cell in our DFT code (4 atoms): 11 s on 8 vCPUs (AMD EPYC).", "DD-RSH-CAM relaxation, with a search for lower states, in our DFT code, 9 runs (48 atoms): 490 to 1,502 s each on 8 vCPUs (AMD EPYC, Intel Xeon).", "HSE06 single point, with a search for lower states, in our DFT code (48 atoms): 184 s on 8 vCPUs (AMD EPYC).", "DD-RSH-CAM single point, with a search for lower states, in our DFT code (48 atoms): 494 s on 8 vCPUs (Intel Xeon).", "HSE06 single point of a reference in our DFT code, 2 runs (1 to 4 atoms): 14 to 31 s each on 8 vCPUs (AMD EPYC).", "r²SCAN single point, with a search for lower states, in our DFT code, 4 runs (48 atoms): 27 to 294 s each on 8 vCPUs (AMD EPYC, Intel Xeon).", "r²SCAN single point of a reference in our DFT code, 2 runs (1 to 4 atoms): 4 s each on 8 vCPUs (AMD EPYC).", "G₀W₀ of the host in our DFT code (4 atoms): 7 s on 16 vCPUs (AMD EPYC).", "G₀W₀ of a doped supercell in our DFT code (48 atoms): 42 s on 16 vCPUs (AMD EPYC)."]}